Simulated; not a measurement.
{"material": "amorphous SiO₂/largely crystalline HfO₂ with an oxide layer of 50% B and 50% P", "family": "dipole layers between amorphous silica and largely crystalline hafnia", "design": {"dopant": "P", "codopant": "B", "share": 50}, "added_cations_1e14_per_cm2": {"B": 3.63, "P": 3.63}, "method": "Learned potentials made this structure. NEP89 quenched the two films, and PET-MAD relaxed them, and then, with every mass set to 25 u, melted the middle of the stack at 5000 K, held it at 3200 K for 4.5 ps, cooled it to 1400 K in 9 ps and then to 100 K, and relaxed it. r²SCAN at 500 eV (PAW, Γ point, dipole correction) then relaxed it for up to 12 steps, towards 0.12 eV/Å. Atoms tagged 0 stayed where the potentials put them, and those tagged 2 moved as one body. The undoped stacks' and crystalline oxides' values were calculated beforehand in the DFT code, with the same PAW files. A threshold shift is the vacuum step of a blank, which is the same stack with a layer of HfO₂, less this stack's. In trials with P alone, no chain of bonds joined the silica to the hafnia in 3 of 16 cells. The shift of such a cell is that of two separate faces with the oxide between them, and not of a bonded gate stack.", "check_against_measurements": "This method missed its check: for six elements, differences between mean shifts were 0.32 V off, where 0.25 was allowed and predicting no change gives 0.44. That supports a large change's direction, and not its size. The other quantities are unchecked. No measured shift was compared for B. No measured shift was compared for P.", "limits": "There is no silicon channel, gate metal or fixed charge, and the layer was put at the interface by hand. The potentials have no explicit long-range electrostatics. PET-MAD's energies favour large dipoles more than r²SCAN's do, so it probably exaggerates differences between layers. The slab's free faces can set its gap. The melt's height is fixed by an assumed volume for each oxide, which the added thickness mostly repeats.", "note": "This is one small glass. Its step scatters from glass to glass by 0.6 to 1.2 V, depending on the layer, so only the mean of many is a prediction. A state's shares are as the DFT code divides it among the atoms, and another division would give other shares.", "zero_of_the_shifts": "The blank only adds HfO₂ to HfO₂, which should shift nothing, yet its vacuum step lies 0.26 ± 0.05 V from that of the stack with no layer, for an unknown cause. So the zero of these shifts is unsure by about that much, and those from the blank were mostly more negative than the measured ones.", "threshold_shift_of_all_cells_V": {"mean": -0.343, "standard_error": 0.113, "cells": 126, "mean_from_the_stack_with_no_layer": -0.078}, "r2SCAN": {"vacuum_step_hafnia_less_silica_eV": -1.352, "slab_gap_eV": 4.101, "highest_filled_state_shares": {"O": 0.95, "Si": 0.0, "Hf": 0.05, "B": 0.0, "P": 0.0}, "lowest_empty_state_shares": {"O": 0.36, "Si": 0.0, "Hf": 0.64, "B": 0.0, "P": 0.0}, "threshold_shift_V": -0.266, "largest_force_left_eV_per_angstrom": 0.095, "dopants": {"B": {"effective_coordination_number": 2.98, "oxygen_bond_angstrom": 1.364, "share_of_its_oxygens_on_Si": 0.5, "share_of_its_oxygens_on_Hf": 0.3}, "P": {"effective_coordination_number": 3.96, "oxygen_bond_angstrom": 1.538, "share_of_its_oxygens_on_Si": 0.19, "share_of_its_oxygens_on_Hf": 0.75}}, "Si_O_Si_bridges": 42, "oxygens_on_one_Si": 12, "O_O_bonds": 0}, "structure_from_the_learned_potentials": {"cell_angstrom": [10.5, 10.5, 30.0], "elements": "O O O O O O Si Si O Si Si O Si Si O O O Si O O O O O Si O Si O O O O O O Si O O Si Si Si O Si O O O O Si O O O Si O O Si Si Si O Si O O O Si O Si O O O Si O O O Si O O O Hf O Hf O O Hf O O O O O Hf Hf O O O O O O Hf O Hf O O O O Hf O O O O O O Hf Hf Hf Hf O O Hf O O O Hf Hf O O O Hf O O O Hf Hf Hf O Hf O O O Hf Hf O O Hf O O O O O Hf O O O B B O O O O P O O O O O P O O O B P O B P", "tags": "010010110101110000001111100001100101110110010101000011100010001111111111211221122212122212112112111122211112121122222122212122222121121112112111111111111111111111111111", "positions_angstrom": [[6.141, 8.973, 7.644], [0.333, 3.023, 12.139], [9.391, 1.949, 9.403], [10.166, 5.298, 6.597], [0.983, 7.724, 10.166], [6.963, 2.756, 8.756], [8.365, 3.223, 9.554], [1.586, 9.804, 12.775], [1.742, 6.793, 5.825], [3.999, 10.345, 10.749], [8.683, 5.002, 7.204], [8.747, 0.218, 11.48], [9.292, 3.353, 12.511], [4.748, 0.745, 17.013], [5.403, 3.307, 6.798], [3.148, 7.397, 8.002], [1.824, 9.548, 8.326], [3.17, 6.574, 6.598], [3.683, 3.306, 8.776], [4.172, 9.455, 9.393], [5.17, 10.102, 11.837], [8.784, 2.029, 13.313], [9.246, 7.067, 11.415], [3.966, 2.934, 10.323], [4.45, 6.376, 11.072], [0.199, 6.823, 6.348], [8.494, 9.266, 6.92], [4.538, 7.1, 5.869], [6.724, 8.22, 5.348], [4.255, 1.366, 10.342], [2.426, 2.002, 13.652], [7.877, 6.436, 6.982], [0.592, 8.653, 8.914], [2.695, 3.175, 11.27], [10.077, 9.801, 9.397], [9.018, 0.402, 9.882], [0.327, 7.29, 11.567], [5.914, 8.892, 12.553], [7.638, 0.006, 9.158], [7.668, 6.84, 11.639], [4.828, 7.797, 12.971], [3.407, 5.007, 6.849], [8.854, 4.558, 8.777], [2.937, 6.603, 12.925], [5.357, 8.448, 6.287], [9.224, 4.548, 13.56], [4.016, 9.436, 6.629], [6.234, 1.326, 16.921], [8.147, 7.855, 6.138], [7.968, 3.675, 6.518], [6.979, 1.038, 6.81], [7.304, 10.127, 7.631], [2.485, 0.971, 14.886], [5.501, 5.4, 10.293], [6.536, 9.35, 13.999], [4.506, 4.257, 7.765], [0.11, 7.644, 7.75], [5.345, 5.358, 8.678], [7.051, 8.343, 11.57], [3.329, 9.028, 8.077], [9.567, 7.525, 5.37], [6.842, 2.643, 7.146], [8.382, 3.534, 11.157], [0.394, 0.4, 12.87], [2.563, 10.058, 11.492], [9.298, 0.554, 12.968], [5.19, 3.891, 10.841], [3.783, 1.22, 15.797], [7.006, 5.942, 10.471], [1.86, 3.124, 12.643], [0.786, 8.402, 12.659], [2.414, 10.001, 14.173], [10.366, 3.535, 24.65], [6.098, 4.06, 19.572], [9.942, 7.804, 20.73], [10.364, 10.225, 23.125], [5.114, 9.107, 22.837], [8.016, 7.884, 18.857], [5.151, 0.5, 20.235], [5.114, 6.385, 22.638], [5.115, 3.855, 22.828], [6.862, 3.536, 24.647], [8.79, 3.278, 19.115], [8.614, 9.11, 22.832], [5.289, 7.48, 20.727], [6.864, 4.974, 23.118], [10.367, 6.341, 24.59], [10.362, 1.092, 24.601], [7.215, 7.778, 21.155], [1.613, 9.105, 22.833], [6.311, 2.107, 19.672], [6.873, 10.346, 21.091], [1.613, 7.633, 24.222], [1.115, 2.553, 20.347], [0.162, 3.916, 19.341], [8.615, 3.86, 22.836], [8.513, 7.777, 14.546], [1.691, 5.917, 17.11], [10.021, 5.922, 18.468], [8.542, 6.417, 20.4], [5.122, 1.134, 22.641], [8.614, 6.388, 22.635], [3.361, 8.781, 24.652], [4.204, 4.224, 19.526], [3.367, 6.93, 20.419], [0.896, 0.662, 18.295], [7.842, 1.795, 18.063], [1.614, 2.386, 24.226], [8.522, 9.405, 20.363], [5.114, 7.634, 24.224], [1.794, 5.246, 19.526], [9.855, 5.879, 15.986], [10.366, 4.972, 23.118], [3.365, 6.339, 24.594], [1.619, 6.382, 22.636], [10.362, 8.783, 24.649], [3.364, 10.22, 23.124], [6.355, 8.094, 17.759], [6.863, 6.342, 24.593], [6.864, 8.784, 24.65], [8.615, 1.14, 22.641], [1.456, 0.691, 20.315], [1.616, 3.853, 22.832], [8.804, 10.183, 14.283], [3.365, 3.533, 24.649], [3.365, 4.971, 23.119], [8.613, 7.638, 24.22], [5.116, 2.388, 24.223], [3.367, 1.091, 24.593], [3.461, 5.757, 18.466], [1.61, 1.133, 22.643], [7.042, 5.048, 20.998], [4.801, 9.563, 16.801], [6.864, 10.226, 23.125], [8.177, 5.739, 14.67], [10.316, 10.334, 20.966], [5.392, 9.061, 19.439], [8.615, 2.387, 24.227], [2.414, 9.096, 17.03], [8.262, 0.112, 18.851], [6.869, 1.093, 24.601], [9.486, 1.582, 16.856], [5.697, 6.38, 19.103], [1.268, 6.857, 20.557], [4.148, 0.925, 18.502], [6.685, 6.418, 16.52], [4.162, 7.509, 17.48], [1.986, 5.65, 12.81], [4.095, 6.883, 12.298], [0.888, 5.856, 12.041], [1.172, 1.203, 15.844], [4.574, 4.949, 16.778], [1.555, 8.304, 19.106], [6.064, 4.956, 16.525], [0.307, 7.95, 17.097], [6.769, 4.14, 17.656], [10.236, 5.234, 20.973], [0.862, 3.061, 17.56], [6.634, 4.43, 15.211], [7.838, 9.094, 14.828], [7.206, 6.178, 13.019], [2.136, 4.486, 13.472], [3.305, 0.008, 20.974], [1.421, 8.478, 17.785], [0.22, 6.362, 17.129], [7.463, 9.183, 16.291], [3.717, 8.721, 17.093], [0.481, 1.633, 17.168]]}, "structure_after_r2SCAN": {"cell_angstrom": [10.5, 10.5, 30.0], "elements": "O O O O O O Si Si O Si Si O Si Si O O O Si O O O O O Si O Si O O O O O O Si O O Si Si Si O Si O O O O Si O O O Si O O Si Si Si O Si O O O Si O Si O O O Si O O O Si O O O Hf O Hf O O Hf O O O O O Hf Hf O O O O O O Hf O Hf O O O O Hf O O O O O O Hf Hf Hf Hf O O Hf O O O Hf Hf O O O Hf O O O Hf Hf Hf O Hf O O O Hf Hf O O Hf O O O O O Hf O O O B B O O O O P O O O O O P O O O B P O B P", "tags": "010010110101110000001111100001100101110110010101000011100010001111111111211221122212122212112112111122211112121122222122212122222121121112112111111111111111111111111111", "positions_angstrom": [[6.141, 8.973, 7.644], [0.359, 3.011, 12.056], [9.391, 1.949, 9.403], [10.166, 5.298, 6.597], [1.019, 7.725, 10.15], [6.963, 2.756, 8.756], [8.365, 3.22, 9.547], [1.596, 9.787, 12.726], [1.742, 6.793, 5.825], [3.982, 10.346, 10.739], [8.683, 5.002, 7.204], [8.745, 0.237, 11.475], [9.331, 3.361, 12.465], [4.823, 0.725, 16.83], [5.403, 3.307, 6.798], [3.148, 7.397, 8.002], [1.824, 9.548, 8.326], [3.17, 6.574, 6.598], [3.683, 3.306, 8.776], [4.172, 9.455, 9.393], [5.144, 10.088, 11.828], [8.843, 2.06, 13.312], [9.278, 7.08, 11.356], [3.985, 2.96, 10.323], [4.484, 6.328, 11.084], [0.199, 6.823, 6.348], [8.494, 9.266, 6.92], [4.538, 7.1, 5.869], [6.724, 8.22, 5.348], [4.198, 1.383, 10.379], [2.518, 1.972, 13.471], [7.877, 6.436, 6.982], [0.592, 8.653, 8.914], [2.725, 3.341, 11.232], [10.077, 9.801, 9.397], [9.019, 0.404, 9.878], [0.357, 7.284, 11.543], [5.933, 8.88, 12.493], [7.638, 0.006, 9.158], [7.697, 6.859, 11.559], [4.884, 7.767, 12.958], [3.407, 5.007, 6.849], [8.854, 4.558, 8.777], [2.998, 6.537, 12.954], [5.357, 8.448, 6.287], [9.298, 4.585, 13.477], [4.016, 9.436, 6.629], [6.311, 1.299, 16.734], [8.147, 7.855, 6.138], [7.968, 3.675, 6.518], [6.979, 1.038, 6.81], [7.304, 10.127, 7.631], [2.559, 0.979, 14.735], [5.538, 5.381, 10.287], [6.612, 9.369, 13.899], [4.506, 4.257, 7.765], [0.11, 7.644, 7.75], [5.345, 5.358, 8.678], [7.05, 8.348, 11.476], [3.329, 9.028, 8.077], [9.567, 7.525, 5.37], [6.842, 2.643, 7.146], [8.378, 3.531, 11.145], [0.426, 0.4, 12.816], [2.537, 10.022, 11.424], [9.339, 0.586, 12.94], [5.26, 3.859, 10.812], [3.856, 1.241, 15.636], [7.042, 5.938, 10.41], [1.877, 3.15, 12.58], [0.792, 8.388, 12.648], [2.474, 9.986, 14.086], [10.405, 3.478, 24.438], [6.142, 4.026, 19.378], [9.975, 7.764, 20.567], [10.403, 10.168, 22.913], [5.154, 9.05, 22.625], [8.058, 7.834, 18.685], [5.203, 0.465, 20.043], [5.153, 6.328, 22.426], [5.154, 3.798, 22.616], [6.902, 3.479, 24.436], [8.846, 3.287, 18.916], [8.653, 9.053, 22.62], [5.324, 7.458, 20.549], [6.903, 4.917, 22.906], [10.406, 6.284, 24.378], [10.401, 1.035, 24.39], [7.245, 7.729, 20.962], [1.652, 9.048, 22.621], [6.378, 2.076, 19.488], [6.915, 10.297, 20.885], [1.653, 7.576, 24.01], [1.128, 2.466, 20.143], [0.232, 3.875, 19.171], [8.654, 3.803, 22.624], [8.591, 7.795, 14.405], [1.759, 5.966, 16.942], [10.132, 5.966, 18.345], [8.586, 6.372, 20.215], [5.161, 1.077, 22.429], [8.653, 6.331, 22.423], [3.4, 8.724, 24.44], [4.25, 4.175, 19.318], [3.399, 6.931, 20.178], [0.949, 0.643, 18.072], [7.901, 1.777, 17.894], [1.653, 2.329, 24.014], [8.57, 9.359, 20.167], [5.153, 7.577, 24.013], [1.861, 5.206, 19.35], [9.899, 5.913, 15.878], [10.406, 4.915, 22.907], [3.404, 6.282, 24.382], [1.658, 6.325, 22.424], [10.402, 8.726, 24.437], [3.403, 10.162, 22.912], [6.399, 8.06, 17.593], [6.903, 6.285, 24.381], [6.904, 8.726, 24.438], [8.654, 1.083, 22.429], [1.506, 0.605, 20.091], [1.655, 3.796, 22.62], [8.863, 10.214, 14.254], [3.405, 3.476, 24.437], [3.404, 4.914, 22.907], [8.653, 7.581, 24.008], [5.155, 2.331, 24.011], [3.406, 1.034, 24.381], [3.52, 5.727, 18.279], [1.65, 1.076, 22.432], [7.085, 5.006, 20.801], [4.861, 9.548, 16.606], [6.904, 10.168, 22.914], [8.226, 5.758, 14.574], [10.363, 10.292, 20.76], [5.448, 9.03, 19.243], [8.654, 2.33, 24.015], [2.488, 9.109, 16.898], [8.327, 0.094, 18.67], [6.908, 1.036, 24.389], [9.537, 1.589, 16.666], [5.734, 6.343, 18.926], [1.296, 6.832, 20.348], [4.218, 0.902, 18.316], [6.748, 6.378, 16.345], [4.222, 7.49, 17.292], [2.003, 5.633, 12.834], [4.14, 6.839, 12.31], [0.937, 5.865, 12.022], [1.228, 1.246, 15.646], [4.628, 4.927, 16.575], [1.57, 8.412, 18.989], [6.115, 4.919, 16.333], [0.369, 7.99, 16.959], [6.81, 4.103, 17.469], [10.287, 5.189, 20.779], [0.919, 3.062, 17.378], [6.692, 4.392, 15.029], [7.907, 9.095, 14.725], [7.244, 6.195, 12.94], [2.075, 4.461, 13.51], [3.359, -0.044, 20.772], [1.475, 8.537, 17.653], [0.294, 6.409, 16.99], [7.528, 9.154, 16.185], [3.78, 8.71, 16.924], [0.53, 1.64, 16.972]]}, "run_times": ["melt and quench of 2 cells with the learned potential PET-MAD, 64 runs (168 atoms): 2,124 to 6,098 s each on 4 vCPUs (AMD EPYC, Intel Xeon).", "r²SCAN relaxation, 128 runs (168 atoms): 118 to 1,279 s each on 16 vCPUs (AMD EPYC, Intel Xeon).", "HSE06 single point, 4 runs (168 atoms): 417 to 1,063 s each on 16 vCPUs (AMD EPYC, Intel Xeon)."]}